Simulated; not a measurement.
{"formula": "Pt4Ag", "space_group": "Immm", "property": "relaxed structure and formation energy", "method": {"name": "r²SCAN", "program": "dft", "known_error": "On alloys and other crystals with few anions or none in our tests, it missed measured formation enthalpies by 0.05 eV per atom and volumes by 1.5% on average. Its competing phases and elements may have used any of our builds. Put on one zero, their energies agreed within 0.13 meV per atom in nine of ten, but about one magnetic run in fifty ended in another state."}, "notes": ["A learned potential took the relaxation's first steps, and DFT finished it. No distortion of lower symmetry was looked for, except any that an order of spins or orbitals brings, so the crystal may be unstable against one.", "The hull is built from a list of measured and predicted phases of these elements, in the same method. Most of those were relaxed by a learned potential and then loosely by DFT, which in a few left the potential's cell as it was.", "In our tests the cohesive energies of 22 transition metals missed by 0.4 eV per atom on average, and a compound carries its elements' errors in proportion.", "The states at the Fermi level are averaged over about 0.1 eV.", "A label such as Pt1 counts that element's sites, in the structure's order.", "The formation energy is relative to fcc Pt and fcc Ag.", "The calculation leaves out spin–orbit coupling, which is strong on Pt, and can change or remove the moments, and with them the order and any gap."], "caution": "Some of these results are doubtful; see the notes after them.", "values": {"formation_energy_eV_per_atom": 0.019, "energy_above_hull_meV_per_atom": 52, "cohesive_energy_eV_per_atom": 5.1, "band_gap_eV": 0.0, "states_at_fermi_level_per_eV_per_atom": 1.19, "unenhanced_sommerfeld_coefficient_mJ_per_K2_per_mol_of_atoms": 2.81, "density_g_per_cm3": 18.91, "volume_Å3_per_atom": 15.6, "magnetic_order": "ferromagnetic", "kind_of_order_is_decided_in_this_method": false, "net_moment_μB_per_formula_unit": 1.0, "dimensions_of_bonding": 3, "is_polar": false, "nearest_neighbours_Å": {"Pt–Pt": 2.76, "Ag–Ag": 2.78}, "neighbours": {"Pt1": "11 Pt at 2.76 to 2.81 Å and 1 Ag at 2.82 Å [cuboctahedron]", "Pt2": "8 Pt at 2.76 to 2.84 Å and 4 Ag at 2.82 Å [cuboctahedron]", "Ag": "2 Ag at 2.78 Å and 10 Pt at 2.82 Å [cuboctahedron]"}, "lowest_mixture_of_other_formulas": [{"formula": "Pt", "share_of_atoms": 0.6}, {"formula": "PtAg", "space_group": "R-3m", "share_of_atoms": 0.4, "formation_energy_eV_per_atom": -0.082, "structure_is_from": "the Materials Project"}], "energy_above_that_mixture_meV_per_atom": 52}, "structure": {"cell": {"a": 2.778, "b": 4.009, "c": 14.003}, "sites": [["Pt", "4i", 0, 0, 0.2016], ["Pt", "4i", 0, 0, 0.3987], ["Ag", "2a", 0, 0, 0]], "relaxed_in": "r²SCAN", "before_relaxation": {"source": "a calculated one from the Alexandria database", "space_group": "Immm", "cell": {"a": 2.806, "b": 4.025, "c": 14.145}, "sites": [["Pt", "4i", 0, 0, 0.2013], ["Pt", "4i", 0, 0, 0.3982], ["Ag", "2a", 0, 0, 0]]}}, "notes_on_the_results": {"notes": ["Another structure of this formula, one from the Materials Project in space group R-3m, lies 28 meV per atom below the crystal. That structure has a formation energy of −0.008 eV per atom and 15.6 Å³ per atom, and is listed with 5 atoms in its primitive cell. On its own mesh of k-points, that structure's gap is zero in r²SCAN.", "The magnetic order is undecided, since the lowest states are too close to rank with confidence. DFT often gives a metal weak moments that the real one lacks, so this one's may not be real.", "Its bands and formation energy have no values with spin–orbit coupling, since the further runs for that didn't find the crystal's magnetic state again. Those runs have no gap, with the coupling or without it."]}, "run_times": {"relaxation_and_ground_state": ["The learned potential PET-MAD, first guess at the structure, which DFT may not use (5 atoms): 18 s on 4 vCPUs (AMD EPYC).", "r²SCAN single point, 17 runs: from 7 s (5 atoms, 400 k-points, light settings) to 91 s (10 atoms, 196 k-points, spin-polarised, light settings) on 4 vCPUs (Intel Xeon), summing to 10 min.", "r²SCAN single point, 4 runs (10 atoms, 200 k-points, spin-polarised, light settings): 8 to 16 s each on 16 vCPUs (Intel Xeon), summing to 51 s.", "r²SCAN relaxation, 3 runs (5 atoms): from 13 s (1,080 k-points, 5 steps) to 27 s (1,080 k-points, spin-polarised, 4 steps) on 16 vCPUs (Intel Xeon), summing to 54 s.", "r²SCAN single point, 8 runs (10 atoms, 240 k-points, spin-polarised, light settings): 25 to 45 s each on 16 vCPUs (Intel Xeon), summing to 4.3 min.", "r²SCAN single point with band energies (5 atoms, 1,080 k-points, bands at 420 k-points, spin-polarised): 31 s on 16 vCPUs (Intel Xeon).", "r²SCAN single point with density of states, 2 runs (5 atoms, 288 k-points, 2,304-point k-mesh for the density of states, spin-polarised): 10 to 15 s each on 16 vCPUs (Intel Xeon).", "r²SCAN+SOC single point with density of states (5 atoms, 288 k-points, 2,304-point k-mesh for the density of states): 82 s on 16 vCPUs (Intel Xeon).", "Together these used 2.9 vCPU-hours."]}}